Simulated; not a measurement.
{"formula": "Ba6Sc2Al4O15", "space_group": "P2/c", "property": "point defect", "of": {"defect": "Cr on Sc's site"}, "method": {"name": "r²SCAN supercell at one k-point, searched from several starting structures in PBEsol, corrected for its size, and set against HSE06's band edges", "program": "VASP 6.6.1, with our DFT code for the band edges and the permittivity, and pydefect 0.10.1 for the correction", "known_error": "Twenty-nine levels of Ti to Cu, nearly all in tetrahedral semiconductors, were 0.2 eV from measured ones on average, but both in gaps of over 3.5 eV were 0.8 too high; formation energies were 0.5 eV off for Schottky and Frenkel pairs, nearly all in halides, and a like calculation of neutral oxygen vacancies was 0.8 eV off."}, "notes": ["Charges from +3 to −1 were calculated, in a supercell of 108 atoms whose images lie 9.7 Å apart. There, at one mean-value k-point, away from Γ, VASP relaxed 33 defect structures with PBEsol, and then, with r²SCAN, the best at each charge that the defect held. A relaxation stops, often at its first step in the second functional, once it is predicted to gain under 4 meV more in the first or 8 meV in the second, and that gain is counted. One that runs out of steps may have up to 50 meV left. The size correction (after Kumagai and Oba) uses a static permittivity of 15 to 23 by axis.", "Only the nearest neighbours are listed, so longer bonds may be left out.", "The remaining notes are on the crystal's structure and ground state.", "The gap in r²SCAN is typically 20 to 30% too narrow, by our tests."], "caution": "Some of these results are doubtful; see the notes after them.", "values": {"stable_charges": null, "transition_levels": null, "formation_energy_with_fermi_level_at_valence_band_top_eV": null, "formation_energy_with_fermi_level_in_mid_gap_eV": null}, "structure": {"cell": {"a": 7.756, "b": 5.769, "c": 18.067, "beta": 92.02}, "sites": [["Ba", "2e", 0, 0.2347, 0.25], ["Ba", "2f", 0.5, 0.1926, 0.25], ["Ba", "4g", 0.0276, 0.2475, 0.5884], ["Ba", "4g", 0.4987, 0.2533, 0.5806], ["Sc", "4g", 0.2515, 0.2496, 0.4114], ["Al", "4g", 0.2226, 0.2581, 0.7715], ["Al", "4g", 0.2492, 0.2485, 0.0535], ["O", "2e", 0, 0.7205, 0.25], ["O", "4g", 0.0563, 0.2597, 0.1037], ["O", "4g", 0.2366, 0.0038, 0.4965], ["O", "4g", 0.238, 0.4933, 0.9923], ["O", "4g", 0.2444, 0.023, 0.8347], ["O", "4g", 0.2658, 0.4843, 0.3213], ["O", "4g", 0.3174, 0.1839, 0.6902], ["O", "4g", 0.4674, 0.251, 0.0889]], "relaxed_in": "r²SCAN", "starting_structure": "a guess, made by putting other elements into another crystal's structure, and relaxing or resizing it with learned potentials"}, "ground_state": {"method": "r²SCAN", "program": "our DFT code", "energy_above_hull_meV_per_atom": 0, "magnetic_order": "none"}, "notes_on_the_results": {"notes": ["The band edges are HSE06's, by our DFT code, 5.4 eV apart. Aligned by the mean electrostatic potential, HSE06's valence-band top lies 0.77 eV below r²SCAN's, and its conduction-band bottom 0.29 eV above r²SCAN's, whose gap is 4.32 eV with the supercell's settings. Unless it is said below, a deep level stays put while those edges move, so its depth changes by that edge's shift.", "The defect's levels aren't settled, since at a charge of +3 a run didn't finish or didn't settle.", "The study goes on without counting those runs of the defect, so none of the numbers below is settled. As the Fermi level rises through the gap, the defect's charge goes from +3 to +2, then +1, then 0, then −1. (+3/+2) lies 0.15 eV above the valence-band top and 5.22 eV below the conduction-band bottom. (+2/+1) lies 0.80 eV above the valence-band top and 4.57 eV below the conduction-band bottom. (+1/0) lies 1.34 eV above the valence-band top and 4.04 eV below the conduction-band bottom. (0/−1) lies 3.75 eV above the valence-band top and 1.62 eV below the conduction-band bottom.", "At a charge of +3, it has 5 O at 1.73 to 1.86 Å, where Sc had 6 O at 2.09 to 2.39 Å (of which 1 O is now 2.86 Å away), and lies 0.5 Å off the site, and one O atom has moved 1.0 Å towards the defect's site. At a charge of +2, with one unpaired electron and 83% of the atoms' spin on one Cr, it has 5 O at 1.72 to 1.89 Å, where Sc had 6 O at 2.09 to 2.39 Å (of which 1 O is now 3.04 Å away), and lies 0.5 Å off the site, and 2 O atoms have moved 0.9 to 1.1 Å off their sites. At a charge of +1, with two unpaired electrons and 94% of the atoms' spin on one Cr, it has 6 O at 1.92 to 2.36 Å, where Sc had 6 O at 2.09 to 2.39 Å. At a charge of 0, with three unpaired electrons and 97% of the atoms' spin on one Cr, it has 6 O at 2.02 to 2.38 Å, where Sc had 6 O at 2.09 to 2.39 Å. At a charge of −1, with four unpaired electrons and 97% of the atoms' spin on one Cr, it has 5 O at 2.05 to 2.39 Å, where Sc had 6 O at 2.09 to 2.39 Å (of which 1 O is now 3.11 Å away), and one O atom has moved 0.8 Å away from the defect's site.", "Formation energy, not settled: 0.48 eV with the Fermi level in mid-gap (−1.80 eV at the valence-band top and −1.14 eV at the conduction-band bottom), under the conditions of growth that favour the defect most, with chemical potentials, counted from the elements at 0 K, of 0.00 eV for Cr and −3.73 eV for Sc, in equilibrium with solid Ba₃Al₄O₉ (structure by analogy), solid Ba₄Al₂O₇ from the Materials Project and solid BaCr₂O₄ from the Materials Project. Where the energy is below zero, the defect would form until it had moved the Fermi level.", "At a charge of −1 the defect can capture a hole from the valence-band top, which frees 3.75 eV. Its luminescence isn't settled, since its levels aren't, so these numbers are only for information. The atoms then move, by 6.7 amu^½ Å in mass-weighted distance, and give 1.59 eV to phonons, so the emission peaks at 2.16 eV. Of that relaxation, 0.31 eV is the correction for the cell's size, mostly for the ions' polarisation beyond it. The motion and its forces are only those within the cell. By the forces that set off that motion, the phonons' mean energy is 51 meV, and so the Huang–Rhys factor is 31. That makes the band 0.67 eV wide at half its height in the cold, and 0.77 eV at 300 K. The two states' parabolas cross 0.73 eV up, which is the classical barrier to capture without light. Any error in HSE06's gap passes into these energies.", "At a charge of +3, +1 and −1 at least one starting structure didn't settle, or rearranged the whole cell, and is left out. Where Cr has a partly filled d or f shell, its levels are less sure, since r²SCAN misplaces such a shell. At a charge of +3 a state with two unpaired electrons lay lowest in PBEsol, but had some of its charge in a band. So the one that was kept, with no unpaired electrons, may be an excited state, and that charge more stable than it seems. That near the valence-band top, and at so high a charge, (+3/+2) may not lie in the gap at all, given the error of the correction for the cell's size."]}, "run_times": {"this_property": ["Our DFT code, r²SCAN single point (54 atoms, 12 k-points): 7 s on 16 vCPUs (AMD EPYC).", "Our DFT code, HSE06 single point with band energies (54 atoms, 8 k-points, bands at 1 k-point): 4.2 min on 32 vCPUs (Intel Xeon).", "Our DFT code, r²SCAN single point with band energies (54 atoms, 30 k-points, bands at 4 k-points): 17 s on 16 vCPUs (Intel Xeon).", "Our DFT code, r²SCAN DFPT Γ-point phonons, permittivity and Born charges with their ground state (54 atoms, 12 k-points, further k-points of its own for the field's response): 2.6 min on 16 vCPUs (AMD EPYC).", "pydefect, finite-size charge corrections, 31 runs: 2 to 4 s each on 4 vCPUs, summing to 88 s.", "Its runs, timed or not, include those on the perfect crystal, and any on an element, but not those behind its hull of competing phases."]}}